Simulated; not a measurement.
{"material": "amorphous B₂O₃ on GaAs", "family": "amorphous insulators on silicon, germanium and other cubic channels", "design": {"channel": "GaAs", "host": "B", "guest": null, "share": 0.1, "nitrogen": 0}, "what": "one periodic stack of amorphous B₂O₃ and GaAs(001), with two interfaces", "formula": "Ga48As40B66O111", "method": "A stack is periodic, with two abrupt interfaces on GaAs(001), and has no native oxide, interlayer, hydrogen or fixed charge. Both of the channel's faces end in Ga. The insulator has just enough extra anions to take the electrons of the faces' cut bonds. The insulator was melted and quenched between the faces by the learned potential PET-MAD, with every mass set to 25 u, under restraints that keep the channel whole, its back bonds free of anions, the anions apart and the film unpolarised. Then r²SCAN relaxed it for up to about eight steps at one k-point, with the channel's inner planes held, and lined up the two sides by the potentials at their atoms. The insulator's edges are medians over 6 cells of the glass alone, which PET-MAD quenched and r²SCAN relaxed. They are from PBE0 with 1/ε∞ of exact exchange, in one snapshot of PET-MAD's zero-point and 300 K vibrations. The channel's edges are HSE06's at r²SCAN's lattice, with the valence edge raised as spin–orbit coupling raises r²SCAN's. The code is our DFT code, but for the channel's lattice and spin–orbit shift and the glass's ε∞, which are VASP's.", "check_against_measurements": {"summary": "This method failed its check, against internal photoemission from one group on 12 channels and photoemission from seven groups on silicon. Between channels, a change in the insulator's conduction edge over the channel's valence edge was 0.68 eV off (root mean square), where 0.5 was allowed and predicting no change gives 0.70. A change of insulator was 0.69 eV off for electrons, against 0.64, and 0.87 for holes, against 0.92. Without silica, both were about twice as far off as predicting no change. Against internal photoemission, the conduction edges of insulators other than silica lay 0.5 eV too low on silicon, on average, and 0.5 eV too high on germanium. Barriers for holes were 0.7 eV too high on average, and Al₂O₃'s and HfO₂'s on silicon 0.9 to 2.3 eV too high. Nine of the alloy channels weren't compared, SiGe among them. The channel's gap, which the barrier for electrons subtracts, is unchecked, as are the density, the permittivity and the bonds.", "properties": {}}, "caveats": ["The potential feels no long-range field, and it sets where the ions near the interface end up, and so the interface's dipole. Melting eight pairs again in r²SCAN moved their mean barriers by up to 0.7 eV, and the standard errors leave that out.", "A stack has a gap if r²SCAN gives it over 0.3 eV at its one k-point. The others are averaged in, and the mean is unsound if they are the majority.", "By our own rule, a cell is partly crystallised if its cations' strongest Bragg peak is over half a perfect crystal's. Glassy ones have 0.15 to 0.4 of it, and some lie between.", "The hybrid's gaps of these glasses can miss those of real films by about 2 eV either way. Silica's is 9.9 eV against a measured 8.9 (Afanas'ev and Stesmans, 2000)."], "this_stack": {"electron_barrier_ev": 4.47, "hole_barrier_ev": 4.682, "r2scan_gap_at_one_k_point_ev": 1.754}, "mean_of_all_stacks": {"electron_barrier_ev": 3.927, "hole_barrier_ev": 5.225, "percent_with_a_gap": 100.0}, "partly_crystallised": false, "strongest_bragg_peak_of_the_cations": 0.162, "mean_atom_of_the_channel_faces": {"bonds_to_insulator_anions": 2.0, "bonds_to_insulator_cations": 0.0, "bonds_along_the_face": 0.0, "share_with_under_four_bonds": 0.062}, "largest_force_left_ev_angstrom": 0.212, "quench_ps": 13.8, "structure_from_learned_potential": {"lattice_angstrom": [[11.336, 0.0, 0.0], [0.0, 11.336, 0.0], [0.0, 0.0, 34.762]], "sites_fractional": [["Ga", 0.9918, 0.026, 0.4075], ["Ga", 0.2128, 0.2024, 0.4086], ["Ga", 0.0473, 0.5176, 0.4065], ["Ga", 0.2496, 0.756, 0.3944], ["Ga", 0.472, 0.9688, 0.4072], ["Ga", 0.7371, 0.2774, 0.411], ["Ga", 0.5041, 0.5283, 0.4084], ["Ga", 0.7461, 0.7176, 0.4089], ["As", 0.137, 0.3675, 0.3675], ["As", 0.3711, 0.1162, 0.3677], ["As", 0.1112, 0.8858, 0.3652], ["As", 0.3796, 0.6265, 0.3612], ["As", 0.6131, 0.3808, 0.365], ["As", 0.8699, 0.1477, 0.3669], ["As", 0.6303, 0.8681, 0.3711], ["As", 0.8925, 0.6226, 0.3681], ["Ga", 0.0012, 0.2534, 0.3255], ["Ga", 0.2474, 0.9983, 0.3253], ["Ga", 0.0009, 0.7525, 0.325], ["Ga", 0.2518, 0.4963, 0.3248], ["Ga", 0.4979, 0.2472, 0.3263], ["Ga", 0.7544, 0.0065, 0.3283], ["Ga", 0.5078, 0.7548, 0.3247], ["Ga", 0.752, 0.4974, 0.3272], ["As", 0.125, 0.125, 0.2854], ["As", 0.375, 0.375, 0.2854], ["As", 0.125, 0.625, 0.2854], ["As", 0.375, 0.875, 0.2854], ["As", 0.625, 0.125, 0.2854], ["As", 0.875, 0.375, 0.2854], ["As", 0.625, 0.625, 0.2854], ["As", 0.875, 0.875, 0.2854], ["Ga", 0.0, 0.0, 0.2446], ["Ga", 0.25, 0.25, 0.2446], ["Ga", 0.0, 0.5, 0.2446], ["Ga", 0.25, 0.75, 0.2446], ["Ga", 0.5, 0.0, 0.2446], ["Ga", 0.75, 0.25, 0.2446], ["Ga", 0.5, 0.5, 0.2446], ["Ga", 0.75, 0.75, 0.2446], ["As", 0.125, 0.375, 0.2038], ["As", 0.375, 0.125, 0.2038], ["As", 0.125, 0.875, 0.2038], ["As", 0.375, 0.625, 0.2038], ["As", 0.625, 0.375, 0.2038], ["As", 0.875, 0.125, 0.2038], ["As", 0.625, 0.875, 0.2038], ["As", 0.875, 0.625, 0.2038], ["Ga", 0.0, 0.25, 0.1631], ["Ga", 0.25, 0.0, 0.1631], ["Ga", 0.0, 0.75, 0.1631], ["Ga", 0.25, 0.5, 0.1631], ["Ga", 0.5, 0.25, 0.1631], ["Ga", 0.75, 0.0, 0.1631], ["Ga", 0.5, 0.75, 0.1631], ["Ga", 0.75, 0.5, 0.1631], ["As", 0.125, 0.125, 0.1223], ["As", 0.375, 0.375, 0.1223], ["As", 0.125, 0.625, 0.1223], ["As", 0.375, 0.875, 0.1223], ["As", 0.625, 0.125, 0.1223], ["As", 0.875, 0.375, 0.1223], ["As", 0.625, 0.625, 0.1223], ["As", 0.875, 0.875, 0.1223], ["Ga", 0.0014, 0.9931, 0.0823], ["Ga", 0.253, 0.2509, 0.0819], ["Ga", 0.9985, 0.4976, 0.0812], ["Ga", 0.2534, 0.7459, 0.082], ["Ga", 0.5012, 0.9991, 0.082], ["Ga", 0.7515, 0.2507, 0.0818], ["Ga", 0.4997, 0.5004, 0.079], ["Ga", 0.7521, 0.75, 0.0807], ["As", 0.1244, 0.3683, 0.0408], ["As", 0.3804, 0.1277, 0.0419], ["As", 0.1214, 0.8614, 0.0423], ["As", 0.3749, 0.6328, 0.0378], ["As", 0.6279, 0.3699, 0.0401], ["As", 0.887, 0.1247, 0.041], ["As", 0.6151, 0.8659, 0.0392], ["As", 0.8766, 0.6224, 0.0403], ["Ga", 0.0407, 0.2186, 0.9977], ["Ga", 0.2577, 0.9858, 0.009], ["Ga", 0.0214, 0.7172, 0.9988], ["Ga", 0.2425, 0.5023, 0.002], ["Ga", 0.5141, 0.2358, 0.9985], ["Ga", 0.7223, 0.0252, 0.0129], ["Ga", 0.4608, 0.7837, 0.9918], ["Ga", 0.752, 0.4968, 0.9999], ["B", 0.3639, 0.6234, 0.7539], ["O", 0.7017, 0.4298, 0.8164], ["O", 0.4127, 0.464, 0.9195], ["O", 0.9949, 0.4122, 0.5851], ["B", 0.0314, 0.7471, 0.9216], ["O", 0.6187, 0.5116, 0.7007], ["O", 0.6699, 0.5744, 0.4209], ["O", 0.8629, 0.6008, 0.4701], ["O", 0.3252, 0.1447, 0.8667], ["O", 0.0982, 0.807, 0.8953], ["O", 0.5558, 0.2424, 0.8124], ["O", 0.5068, 0.1359, 0.6856], ["B", 0.7954, 0.3302, 0.643], ["O", 0.0257, 0.3693, 0.7444], ["O", 0.3008, 0.6197, 0.6396], ["O", 0.4928, 0.4968, 0.5805], ["O", 0.8434, 0.5508, 0.5678], ["B", 0.3397, 0.8324, 0.4651], ["B", 0.1227, 0.44, 0.7502], ["O", 0.1721, 0.6369, 0.4263], ["O", 0.3996, 0.8907, 0.4924], ["B", 0.1566, 0.6548, 0.7606], ["B", 0.0172, 0.9849, 0.685], ["B", 0.0986, 0.0677, 0.7985], ["O", 0.4552, 0.4199, 0.8037], ["O", 0.48, 0.7959, 0.8672], ["O", 0.7207, 0.3532, 0.6725], ["B", 0.4744, 0.1896, 0.5851], ["B", 0.9142, 0.1722, 0.6715], ["O", 0.7527, 0.8699, 0.7444], ["B", 0.6915, 0.666, 0.8818], ["O", 0.2041, 0.1861, 0.9221], ["B", 0.7637, 0.6106, 0.7559], ["B", 0.6125, 0.6473, 0.9483], ["B", 0.1298, 0.5775, 0.5211], ["O", 0.7301, 0.6062, 0.8503], ["B", 0.0335, 0.2741, 0.7205], ["O", 0.4709, 0.3797, 0.4384], ["O", 0.6425, 0.9705, 0.7932], ["B", 0.3643, 0.8286, 0.8664], ["O", 0.5526, 0.2132, 0.5558], ["O", 0.6372, 0.1192, 0.978], ["B", 0.4764, 0.0948, 0.65], ["O", 0.4141, 0.9943, 0.6441], ["B", 0.7207, 0.0432, 0.8116], ["B", 0.5758, 0.1391, 0.5261], ["B", 0.19, 0.8786, 0.9059], ["B", 0.2681, 0.5079, 0.6303], ["O", 0.6588, 0.3285, 0.7585], ["O", 0.3559, 0.2123, 0.5822], ["O", 0.7315, 0.0482, 0.8507], ["O", 0.6472, 0.6447, 0.7511], ["O", 0.0094, 0.4624, 0.4537], ["B", 0.7112, 0.0988, 0.4724], ["O", 0.7292, 0.1388, 0.4367], ["O", 0.0105, 0.5593, 0.5151], ["O", 0.9546, 0.2439, 0.9547], ["O", 0.4475, 0.5464, 0.5169], ["B", 0.9291, 0.3501, 0.8502], ["O", 0.165, 0.9796, 0.9253], ["B", 0.0842, 0.5509, 0.9361], ["O", 0.4615, 0.6087, 0.4531], ["B", 0.0558, 0.8601, 0.7771], ["O", 0.8381, 0.7205, 0.5263], ["O", 0.4017, 0.5401, 0.8567], ["B", 0.2955, 0.3092, 0.5701], ["B", 0.6968, 0.1717, 0.946], ["O", 0.1526, 0.4769, 0.6239], ["O", 0.1217, 0.5872, 0.9734], ["O", 0.6833, 0.7865, 0.8795], ["O", 0.3467, 0.2529, 0.7052], ["O", 0.0198, 0.6267, 0.9148], ["O", 0.1498, 0.7402, 0.6116], ["O", 0.5594, 0.9189, 0.7317], ["O", 0.5047, 0.0412, 0.5219], ["O", 0.2324, 0.4001, 0.738], ["O", 0.1247, 0.9542, 0.7888], ["O", 0.8603, 0.2275, 0.6421], ["O", 0.9984, 0.1252, 0.7881], ["B", 0.4376, 0.452, 0.8815], ["B", 0.0996, 0.6866, 0.5813], ["O", 0.3677, 0.9049, 0.7053], ["O", 0.3722, 0.6082, 0.7932], ["B", 0.5132, 0.5591, 0.4847], ["O", 0.2548, 0.7547, 0.4762], ["O", 0.7567, 0.395, 0.4466], ["O", 0.3563, 0.4261, 0.627], ["O", 0.2588, 0.6603, 0.7394], ["O", 0.3409, 0.3979, 0.9797], ["B", 0.4106, 0.5242, 0.8176], ["O", 0.1052, 0.5462, 0.767], ["O", 0.1232, 0.4464, 0.922], ["B", 0.8139, 0.9081, 0.4607], ["O", 0.9906, 0.7961, 0.9546], ["O", 0.6373, 0.5921, 0.9819], ["B", 0.8247, 0.7001, 0.4889], ["B", 0.2429, 0.2947, 0.7184], ["O", 0.5357, 0.7393, 0.9481], ["B", 0.2553, 0.2186, 0.8878], ["O", 0.2017, 0.5601, 0.49], ["B", 0.767, 0.4951, 0.8418], ["O", 0.1678, 0.6211, 0.5553], ["B", 0.5717, 0.2566, 0.773], ["O", 0.6648, 0.1654, 0.5015], ["O", 0.8723, 0.4298, 0.9724], ["B", 0.2901, 0.1015, 0.8317], ["B", 0.4141, 0.3834, 0.9491], ["O", 0.7101, 0.1169, 0.9124], ["O", 0.7906, 0.4934, 0.759], ["O", 0.4966, 0.1994, 0.7495], ["O", 0.868, 0.452, 0.8575], ["B", 0.4723, 0.9877, 0.4886], ["O", 0.3557, 0.8515, 0.4256], ["O", 0.8518, 0.6914, 0.7597], ["O", 0.3951, 0.8673, 0.7705], ["B", 0.6314, 0.4353, 0.6715], ["B", 0.5797, 0.8482, 0.8801], ["O", 0.5209, 0.1525, 0.6188], ["O", 0.4531, 0.605, 0.7284], ["O", 0.7471, 0.9831, 0.4812], ["B", 0.571, 0.5862, 0.727], ["B", 0.1096, 0.4006, 0.5961], ["O", 0.7948, 0.1129, 0.7906], ["O", 0.8876, 0.2674, 0.8252], ["O", 0.4976, 0.3549, 0.8677], ["O", 0.1093, 0.1055, 0.4304], ["O", 0.1778, 0.13, 0.8203], ["B", 0.8962, 0.6502, 0.5544], ["B", 0.3554, 0.9167, 0.8032], ["B", 0.3638, 0.9078, 0.6662], ["O", 0.4877, 0.288, 0.95], ["O", 0.3028, 0.8254, 0.6464], ["B", 0.1747, 0.0865, 0.941], ["O", 0.9834, 0.7066, 0.5744], ["O", 0.6653, 0.6067, 0.9148], ["O", 0.0748, 0.9116, 0.7025], ["O", 0.9371, 0.8783, 0.7738], ["O", 0.3433, 0.3919, 0.5455], ["O", 0.5815, 0.9645, 0.891], ["O", 0.507, 0.0297, 0.4539], ["B", 0.6936, 0.4932, 0.4522], ["B", 0.8844, 0.4581, 0.5896], ["B", 0.4416, 0.9014, 0.7359], ["O", 0.3098, 0.8476, 0.8322], ["B", 0.9614, 0.534, 0.4794], ["O", 0.7747, 0.7826, 0.4627], ["B", 0.6717, 0.0406, 0.8844], ["O", 0.1036, 0.7515, 0.7745], ["B", 0.8958, 0.169, 0.8027], ["B", 0.6517, 0.9206, 0.7569], ["O", 0.1421, 0.232, 0.7092], ["B", 0.5057, 0.339, 0.8288], ["B", 0.7184, 0.415, 0.7777], ["O", 0.8046, 0.4109, 0.6141], ["B", 0.8607, 0.3185, 0.9588], ["O", 0.2334, 0.3326, 0.8776], ["B", 0.4707, 0.4568, 0.6167], ["B", 0.3791, 0.3249, 0.4474], ["O", 0.5621, 0.4381, 0.64], ["O", 0.3563, 0.8978, 0.981], ["O", 0.3632, 0.0361, 0.8093], ["O", 0.1773, 0.3177, 0.5786], ["B", 0.2141, 0.648, 0.4639], ["O", 0.9062, 0.9233, 0.4378], ["O", 0.7467, 0.2787, 0.9524], ["O", 0.1508, 0.0979, 0.9805], ["O", 0.9334, 0.226, 0.706], ["B", 0.4292, 0.4764, 0.5478], ["B", 0.451, 0.1978, 0.7133], ["O", 0.286, 0.2667, 0.4533], ["B", 0.8472, 0.8122, 0.7596], ["O", 0.9539, 0.0584, 0.6645], ["B", 0.125, 0.3767, 0.8899], ["B", 0.2504, 0.7279, 0.6332], ["O", 0.3033, 0.8455, 0.8997], ["O", 0.6287, 0.5156, 0.4849], ["O", 0.0322, 0.3351, 0.8695]]}, "structure_after_r2scan": {"lattice_angstrom": [[11.336, 0.0, 0.0], [0.0, 11.336, 0.0], [0.0, 0.0, 34.762]], "sites_fractional": [["Ga", 0.987, 0.0336, 0.4077], ["Ga", 0.2119, 0.2039, 0.4078], ["Ga", 0.0385, 0.5201, 0.4067], ["Ga", 0.2393, 0.7633, 0.3942], ["Ga", 0.4656, 0.9727, 0.4079], ["Ga", 0.7197, 0.2891, 0.4101], ["Ga", 0.4844, 0.5551, 0.4164], ["Ga", 0.7378, 0.7209, 0.407], ["As", 0.1319, 0.3696, 0.3683], ["As", 0.3691, 0.1186, 0.3673], ["As", 0.1022, 0.8903, 0.3648], ["As", 0.3738, 0.633, 0.3633], ["As", 0.5982, 0.3926, 0.3652], ["As", 0.8622, 0.1547, 0.3684], ["As", 0.6245, 0.8728, 0.3713], ["As", 0.8851, 0.6218, 0.3678], ["Ga", 0.9987, 0.252, 0.3258], ["Ga", 0.2459, 0.9981, 0.3253], ["Ga", 0.9976, 0.7504, 0.325], ["Ga", 0.2509, 0.4947, 0.3258], ["Ga", 0.4995, 0.2488, 0.3264], ["Ga", 0.754, 0.0085, 0.3288], ["Ga", 0.5071, 0.7554, 0.3252], ["Ga", 0.7464, 0.4934, 0.3272], ["As", 0.125, 0.125, 0.2854], ["As", 0.375, 0.375, 0.2854], ["As", 0.125, 0.625, 0.2854], ["As", 0.375, 0.875, 0.2854], ["As", 0.625, 0.125, 0.2854], ["As", 0.875, 0.375, 0.2854], ["As", 0.625, 0.625, 0.2854], ["As", 0.875, 0.875, 0.2854], ["Ga", 0.0, 0.0, 0.2446], ["Ga", 0.25, 0.25, 0.2446], ["Ga", 0.0, 0.5, 0.2446], ["Ga", 0.25, 0.75, 0.2446], ["Ga", 0.5, 0.0, 0.2446], ["Ga", 0.75, 0.25, 0.2446], ["Ga", 0.5, 0.5, 0.2446], ["Ga", 0.75, 0.75, 0.2446], ["As", 0.125, 0.375, 0.2038], ["As", 0.375, 0.125, 0.2038], ["As", 0.125, 0.875, 0.2038], ["As", 0.375, 0.625, 0.2038], ["As", 0.625, 0.375, 0.2038], ["As", 0.875, 0.125, 0.2038], ["As", 0.625, 0.875, 0.2038], ["As", 0.875, 0.625, 0.2038], ["Ga", 0.0, 0.25, 0.1631], ["Ga", 0.25, 0.0, 0.1631], ["Ga", 0.0, 0.75, 0.1631], ["Ga", 0.25, 0.5, 0.1631], ["Ga", 0.5, 0.25, 0.1631], ["Ga", 0.75, 0.0, 0.1631], ["Ga", 0.5, 0.75, 0.1631], ["Ga", 0.75, 0.5, 0.1631], ["As", 0.125, 0.125, 0.1223], ["As", 0.375, 0.375, 0.1223], ["As", 0.125, 0.625, 0.1223], ["As", 0.375, 0.875, 0.1223], ["As", 0.625, 0.125, 0.1223], ["As", 0.875, 0.375, 0.1223], ["As", 0.625, 0.625, 0.1223], ["As", 0.875, 0.875, 0.1223], ["Ga", 0.9999, 0.9944, 0.0824], ["Ga", 0.2527, 0.2512, 0.082], ["Ga", 0.9987, 0.4982, 0.0814], ["Ga", 0.2522, 0.7478, 0.0822], ["Ga", 0.5005, 0.0009, 0.0816], ["Ga", 0.7513, 0.2505, 0.0818], ["Ga", 0.5001, 0.5013, 0.0794], ["Ga", 0.7503, 0.7522, 0.0807], ["As", 0.1248, 0.369, 0.0409], ["As", 0.3801, 0.1298, 0.0409], ["As", 0.1221, 0.8663, 0.0424], ["As", 0.3766, 0.6357, 0.0388], ["As", 0.6283, 0.3712, 0.0405], ["As", 0.8856, 0.1251, 0.0406], ["As", 0.6131, 0.8689, 0.0381], ["As", 0.878, 0.6265, 0.0411], ["Ga", 0.0398, 0.2182, 0.9987], ["Ga", 0.2567, 0.9899, 0.0077], ["Ga", 0.0247, 0.7213, 0.0], ["Ga", 0.2469, 0.5032, 0.0039], ["Ga", 0.5125, 0.2418, 0.9984], ["Ga", 0.7201, 0.0287, 0.0112], ["Ga", 0.4552, 0.788, 0.9924], ["Ga", 0.7526, 0.5014, 0.0017], ["B", 0.3571, 0.6671, 0.7584], ["O", 0.7273, 0.4308, 0.8222], ["O", 0.4145, 0.4708, 0.9189], ["O", 0.9643, 0.4419, 0.5877], ["B", 0.0313, 0.7522, 0.9219], ["O", 0.6271, 0.5725, 0.7068], ["O", 0.6511, 0.5864, 0.4234], ["O", 0.8517, 0.6165, 0.4679], ["O", 0.3248, 0.1595, 0.8608], ["O", 0.0801, 0.8197, 0.8933], ["O", 0.5476, 0.2784, 0.8039], ["O", 0.4441, 0.1808, 0.6826], ["B", 0.7702, 0.3794, 0.6487], ["O", 0.0237, 0.4175, 0.7306], ["O", 0.2609, 0.6727, 0.6408], ["O", 0.4805, 0.5323, 0.596], ["O", 0.8149, 0.5777, 0.5672], ["B", 0.3116, 0.8524, 0.4646], ["B", 0.1102, 0.4951, 0.7429], ["O", 0.1631, 0.6409, 0.4256], ["O", 0.3577, 0.9194, 0.4926], ["B", 0.1425, 0.7055, 0.7579], ["B", 0.935, 0.9942, 0.6796], ["B", 0.0868, 0.1173, 0.8011], ["O", 0.4744, 0.471, 0.8023], ["O", 0.4625, 0.8334, 0.8744], ["O", 0.687, 0.3984, 0.6758], ["B", 0.451, 0.232, 0.5839], ["B", 0.8955, 0.2053, 0.6737], ["O", 0.7464, 0.9171, 0.7392], ["B", 0.6855, 0.6664, 0.8859], ["O", 0.235, 0.1822, 0.9229], ["B", 0.754, 0.6632, 0.766], ["B", 0.607, 0.646, 0.9514], ["B", 0.1089, 0.6001, 0.5214], ["O", 0.738, 0.6096, 0.8559], ["B", 0.0549, 0.3108, 0.7151], ["O", 0.4563, 0.4011, 0.4398], ["O", 0.6187, 0.001, 0.7867], ["B", 0.3539, 0.8778, 0.8668], ["O", 0.5236, 0.2431, 0.5525], ["O", 0.6366, 0.1256, 0.9771], ["B", 0.4463, 0.1317, 0.6475], ["O", 0.3981, 0.0239, 0.6406], ["B", 0.6839, 0.0573, 0.8144], ["B", 0.5457, 0.1613, 0.5246], ["B", 0.1574, 0.909, 0.9016], ["B", 0.229, 0.5598, 0.6329], ["O", 0.6789, 0.3741, 0.7593], ["O", 0.3353, 0.269, 0.5841], ["O", 0.651, 0.0394, 0.8514], ["O", 0.6358, 0.6909, 0.7613], ["O", 0.9965, 0.472, 0.4543], ["B", 0.6822, 0.1085, 0.4705], ["O", 0.6954, 0.1509, 0.4347], ["O", 0.9921, 0.5731, 0.5151], ["O", 0.9581, 0.2515, 0.9555], ["O", 0.4802, 0.5905, 0.531], ["B", 0.9201, 0.3434, 0.8661], ["O", 0.1154, 0.0084, 0.9193], ["B", 0.0913, 0.5568, 0.9394], ["O", 0.4483, 0.6239, 0.4638], ["B", 0.0437, 0.9101, 0.7783], ["O", 0.8132, 0.7394, 0.5231], ["O", 0.3996, 0.5623, 0.8587], ["B", 0.2785, 0.3689, 0.5727], ["B", 0.6911, 0.1848, 0.9454], ["O", 0.1148, 0.5283, 0.6244], ["O", 0.1256, 0.5938, 0.9765], ["O", 0.6618, 0.7828, 0.8824], ["O", 0.3725, 0.3188, 0.7285], ["O", 0.0343, 0.6311, 0.9155], ["O", 0.1193, 0.789, 0.6065], ["O", 0.5498, 0.9518, 0.7239], ["O", 0.4662, 0.0695, 0.5215], ["O", 0.2267, 0.4595, 0.7415], ["O", 0.1103, 0.0012, 0.7933], ["O", 0.8416, 0.2826, 0.6502], ["O", 0.9791, 0.169, 0.7983], ["B", 0.4352, 0.467, 0.8805], ["B", 0.0704, 0.7233, 0.5784], ["O", 0.3517, 0.9367, 0.7024], ["O", 0.3624, 0.6465, 0.7975], ["B", 0.5143, 0.5805, 0.4934], ["O", 0.2229, 0.7761, 0.4738], ["O", 0.7439, 0.4057, 0.4465], ["O", 0.3141, 0.4748, 0.6337], ["O", 0.2542, 0.7062, 0.7432], ["O", 0.3503, 0.4054, 0.9804], ["B", 0.4132, 0.5621, 0.8193], ["O", 0.0772, 0.6028, 0.756], ["O", 0.128, 0.4489, 0.9274], ["B", 0.7975, 0.9229, 0.4587], ["O", 0.991, 0.7972, 0.9554], ["O", 0.6335, 0.5964, 0.9857], ["B", 0.8086, 0.7154, 0.4859], ["B", 0.2581, 0.3502, 0.7271], ["O", 0.5281, 0.7361, 0.9491], ["B", 0.2649, 0.2254, 0.8871], ["O", 0.1853, 0.5804, 0.4915], ["B", 0.7771, 0.4974, 0.8509], ["O", 0.1415, 0.6549, 0.5544], ["B", 0.5929, 0.2928, 0.7674], ["O", 0.6395, 0.1742, 0.5009], ["O", 0.8744, 0.437, 0.9739], ["B", 0.288, 0.1424, 0.8236], ["B", 0.4198, 0.3909, 0.9487], ["O", 0.6882, 0.1449, 0.909], ["O", 0.7891, 0.5497, 0.7708], ["O", 0.555, 0.2253, 0.7373], ["O", 0.867, 0.4509, 0.8721], ["B", 0.4402, 0.0081, 0.4889], ["O", 0.3444, 0.8588, 0.4259], ["O", 0.8383, 0.7482, 0.7675], ["O", 0.3958, 0.9013, 0.7669], ["B", 0.6052, 0.4865, 0.6806], ["B", 0.568, 0.8543, 0.8908], ["O", 0.4975, 0.1895, 0.6171], ["O", 0.4486, 0.6494, 0.7333], ["O", 0.7254, 0.995, 0.4784], ["B", 0.5673, 0.6365, 0.7341], ["B", 0.0806, 0.4475, 0.5967], ["O", 0.7791, 0.1217, 0.803], ["O", 0.8624, 0.2535, 0.8482], ["O", 0.4906, 0.3726, 0.8628], ["O", 0.1111, 0.1049, 0.4296], ["O", 0.1791, 0.1859, 0.8133], ["B", 0.8662, 0.6766, 0.5533], ["B", 0.3602, 0.9608, 0.7984], ["B", 0.3386, 0.946, 0.6637], ["O", 0.4947, 0.2966, 0.9495], ["O", 0.2563, 0.8795, 0.6458], ["B", 0.1681, 0.0971, 0.9389], ["O", 0.9531, 0.7343, 0.5727], ["O", 0.6627, 0.6038, 0.9186], ["O", 0.9888, 0.9067, 0.69], ["O", 0.9289, 0.9343, 0.7702], ["O", 0.3359, 0.4559, 0.5524], ["O", 0.5926, 0.959, 0.9102], ["O", 0.4917, 0.0357, 0.455], ["B", 0.6804, 0.502, 0.4536], ["B", 0.8557, 0.4924, 0.5919], ["B", 0.4329, 0.9339, 0.7309], ["O", 0.3219, 0.902, 0.8302], ["B", 0.9472, 0.5466, 0.4789], ["O", 0.7603, 0.7958, 0.4591], ["B", 0.6433, 0.0485, 0.8902], ["O", 0.0947, 0.804, 0.7731], ["B", 0.8745, 0.1803, 0.8175], ["B", 0.6393, 0.9577, 0.7505], ["O", 0.1713, 0.2766, 0.7133], ["B", 0.5074, 0.3738, 0.8238], ["B", 0.7299, 0.453, 0.7837], ["O", 0.7774, 0.4581, 0.6192], ["B", 0.8638, 0.3256, 0.9602], ["O", 0.2342, 0.34, 0.8807], ["B", 0.4341, 0.4981, 0.6305], ["B", 0.3697, 0.3377, 0.4478], ["O", 0.5001, 0.4813, 0.6619], ["O", 0.3475, 0.8962, 0.9789], ["O", 0.3551, 0.082, 0.7978], ["O", 0.1582, 0.377, 0.5776], ["B", 0.1945, 0.6632, 0.4636], ["O", 0.8964, 0.9394, 0.4393], ["O", 0.7508, 0.2847, 0.9538], ["O", 0.1513, 0.1025, 0.979], ["O", 0.9729, 0.2337, 0.7017], ["B", 0.4324, 0.5252, 0.5595], ["B", 0.4556, 0.24, 0.7158], ["O", 0.2831, 0.2702, 0.453], ["B", 0.8377, 0.8651, 0.7586], ["O", 0.8768, 0.0857, 0.6666], ["B", 0.1274, 0.3777, 0.8959], ["B", 0.2117, 0.7798, 0.6313], ["O", 0.2745, 0.8959, 0.8956], ["O", 0.6222, 0.5235, 0.4877], ["O", 0.032, 0.3279, 0.8789]]}, "definitions": "The barrier for holes is the channel's valence edge less the insulator's, and that for electrons is the insulator's conduction edge less the channel's. By our own rule, the glass's valence edge passes over one filled level for every 20 anions, which in oxides usually puts it 0.2 to 0.7 eV under the highest, and with nitrogen can put it further. Its conduction edge passes over up to as many empty levels that are spread over fewer than ten atoms.", "run_times": ["r²SCAN and HSE06 on the channel's crystal in our DFT code (8 atoms): 46 s on 16 vCPUs (Intel Xeon).", "melt, quench and vibrations of the glass with PET-MAD, 6 runs (130 atoms): 1,594 to 1,760 s each on 4 vCPUs (Intel Xeon).", "r²SCAN relaxation of the glass in our DFT code, 6 runs (130 atoms): 505 to 1,236 s each on 16 vCPUs (AMD EPYC, Intel Xeon).", "levels of the glass in our DFT code, once with HSE06 and twice with dielectric-dependent PBE0, 6 runs (130 atoms): 222 to 370 s each on 16 vCPUs (AMD EPYC, Intel Xeon).", "melt and quench of the insulator on the channel with PET-MAD, 9 runs (265 atoms): 670 to 4,117 s each on 16 vCPUs (AMD EPYC, Intel Xeon).", "r²SCAN relaxation of the stack in our DFT code, 9 runs (265 atoms): 234 to 648 s each on 16 vCPUs (AMD EPYC, Intel Xeon).", "melt and quench of the insulator on the channel with PET-MAD, with no result as it passed its time limit: 21,604 s on 16 vCPUs (AMD EPYC)."]}